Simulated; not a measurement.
{"formula": "Sc2RhIrGa4", "space_group": "Amm2", "property": "Mössbauer parameters", "of": {"nucleus": "193Ir"}, "method": {"name": "r²SCAN", "program": "dft", "known_error": "These runs use's own PAW data, which differ from the ground state's."}, "notes": ["Spin–orbit coupling is left out, which can move the gradients at and beside Ir. In our tests it moved some heavy elements' by next to nothing, and Bi's in Bi₂Se₃ by over half."], "structure": {"cell": {"a": 6.56, "b": 4.206, "c": 9.63}, "sites": [["Sc", "2a", 0, 0, 0], ["Sc", "2b", 0.5, 0, 0.1633], ["Rh", "2a", 0, 0, 0.2827], ["Ir", "2b", 0.5, 0, 0.8775], ["Ga", "4c", 0.1976, 0, 0.7133], ["Ga", "4c", 0.2992, 0, 0.4477]], "relaxed_in": "r²SCAN", "starting_structure": "a calculated one from the Open Quantum Materials Database"}, "values": {"sites": {"Ir": {"isomer_shift_mm_per_s": 0.55, "quadrupole_splitting_mm_per_s": 2.0, "Vzz_1e21_V_per_m2": 12.4, "asymmetry": 0.51, "Vzz_axis": "along a"}}}, "ground_state": {"method": "r²SCAN", "program": "dft", "energy_above_hull_meV_per_atom": 34, "magnetic_order": "none"}, "notes_on_the_results": {"notes": ["The parameters are for atoms at rest. Velocities are for the γ ray of 73 keV. The splitting has the sign of eQVzz, for the ground level's tabulated quadrupole moment Q of +751 mb (Stone, IAEA, INDC(NDS)-0833, 2021).", "By Löwdin's projections in the DFT code, Ir's d orbitals hold 8.13 electrons, and dxy + dx²−y² − (dxz + dyz)/2 − dz² is +0.03, with z along the axis of Vzz. These counts move charge from anions to cations, so they compare only between sites with like neighbours, and to about 0.03 electron. A positive imbalance makes Vzz more positive, but uneven p orbitals, which aren't counted, often outweigh it.", "The isomer shift is against Ir metal, from the density at the nucleus by a straight line that is fitted to the measured shifts of 7 sites. So few sites make the known error itself unsure, and five of them are complex ions, which we calculated in salts of our own choice."]}, "run_times": {"this_property": ["r²SCAN single point with electric field gradients (8 atoms, 3,240 k-points): 5.5 min on 4 vCPUs (Intel Xeon).", "r²SCAN single point with electric field gradients on a coarser k-mesh as a check (8 atoms, 1,350 k-points): 86 s on 4 vCPUs (Intel Xeon).", "r²SCAN single point (8 atoms, 750 k-points): 82 s on 4 vCPUs (AMD EPYC).", "Together these used 33 vCPU-minutes."]}}